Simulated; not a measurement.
{"series": "Core levels of the products of the adsorption of the chlorosilanes on bare W(110)", "what_changes": "the number of Cl", "about": "These values are gathered from the members' own records, and the series may have further members that aren't given here. A pair of members is compared in the methods that have both. The methods disagree on it if two put it in opposite orders, each by more than any stated margin, and it's otherwise too close to tell if one is within that margin. Signs are counted likewise. A percentage is null where the mean size is within the margin. Agreement between methods doesn't show that they're right.", "quantities": [{"quantity": "Si 2p3/2 binding energy from the Fermi level, in eV", "methods_and_checks": ["Plane-wave PAW DFT in VASP 6.6.1, as the difference of total energies with and without a core hole, corrected on a surface for the hole's periodic images. Each functional takes the same structure, which r²SCAN+rVV10 in our DFT code relaxed, mostly from a learned potential's proposal. Each element's binding energies are tied to one measured line, so the functionals' agreement on their size shows little, and it's their changes between members that test them. The runs have a frozen core, and on our test molecules r²SCAN's 2p shifts of Al, Si, P and S were on average 6 to 7% larger than all-electron PySCF's, by up to 0.6 eV, and some metals' were off by as large a share or more. A small shift whose initial- and final-state parts nearly cancel can be off by a larger one. A member with unlike atoms of an element gives the sort that its note names. Unless the quantity names an element, that atom can be of another element from one member to the next, as the one that binds comes first. Outside metals each face has its own zero, its vacuum level, so a change of binding energy between faces includes that of their potentials, and spectra wouldn't show it as it stands. Members can differ in their site and coverage, and their own records have the known errors."], "members": [{"member": "SiH4", "note": "2p3/2 of Si in SiH3, bonded to 3 H, and to 3 W of the surface; its sort is unchecked against measurements", "r²SCAN": 99.73, "RPBE": 99.78, "PBEsol": 99.83}, {"member": "SiH3Cl", "note": "2p3/2 of Si in SiH3, bonded to 3 H, and to 3 W of the surface; its sort is unchecked against measurements", "r²SCAN": 99.77, "RPBE": 99.82, "PBEsol": 99.87}, {"member": "SiH2Cl2", "note": "2p3/2 of Si in SiH2, bonded to 2 H, and to 4 W of the surface; its sort is unchecked against measurements", "r²SCAN": 99.34, "RPBE": 99.42, "PBEsol": 99.51}, {"member": "SiHCl3", "note": "2p3/2 of Si in Cl2HSi, bonded to H and 2 Cl, and to 4 W of the surface; its sort is unchecked against measurements", "r²SCAN": 100.57, "RPBE": 100.56, "PBEsol": 100.61}, {"member": "SiCl4", "note": "2p3/2 of Si in ClSi, bonded to Cl, and to 4 W of the surface; its sort is unchecked against measurements", "r²SCAN": 99.34, "RPBE": 99.39, "PBEsol": 99.53}], "agreement": {"margin": 0.1, "all methods": {"on_each_member's_sign": {"agree": 5, "disagree": 0}, "on_each_pair's_order": {"agree": 8, "disagree": 0, "too_close_to_tell": 2}}, "RPBE against r²SCAN": {"on_each_member's_sign": {"agree": 5, "disagree": 0}, "on_each_pair's_order": {"agree": 8, "disagree": 0, "too_close_to_tell": 2}, "mean_difference": 0.044, "mean_absolute_difference_as_percent_of_the_mean_size": 0.0, "mean_absolute_difference_in_changes_between_members_as_percent_of_their_mean_size": 6.2}, "PBEsol against r²SCAN": {"on_each_member's_sign": {"agree": 5, "disagree": 0}, "on_each_pair's_order": {"agree": 8, "disagree": 0, "too_close_to_tell": 2}, "mean_difference": 0.12, "mean_absolute_difference_as_percent_of_the_mean_size": 0.1, "mean_absolute_difference_in_changes_between_members_as_percent_of_their_mean_size": 12.8}}}, {"quantity": "shift of the named atom's line from the free molecule's, in eV", "methods_and_checks": ["Plane-wave PAW DFT in VASP 6.6.1, as the difference of total energies with and without a core hole, corrected on a surface for the hole's periodic images. Each functional takes the same structure, which r²SCAN+rVV10 in our DFT code relaxed, mostly from a learned potential's proposal. Each element's binding energies are tied to one measured line, so the functionals' agreement on their size shows little, and it's their changes between members that test them. The runs have a frozen core, and on our test molecules r²SCAN's 2p shifts of Al, Si, P and S were on average 6 to 7% larger than all-electron PySCF's, by up to 0.6 eV, and some metals' were off by as large a share or more. A small shift whose initial- and final-state parts nearly cancel can be off by a larger one. A member with unlike atoms of an element gives the sort that its note names. Unless the quantity names an element, that atom can be of another element from one member to the next, as the one that binds comes first. Outside metals each face has its own zero, its vacuum level, so a change of binding energy between faces includes that of their potentials, and spectra wouldn't show it as it stands. Members can differ in their site and coverage, and their own records have the known errors."], "members": [{"member": "SiH4", "note": "2p3/2 of Si in SiH3, bonded to 3 H, and to 3 W of the surface; counted from free SiH4's Si bonded to 4 H; its sort is unchecked against measurements", "r²SCAN": -2.46, "RPBE": -2.64, "PBEsol": -2.35}, {"member": "SiH3Cl", "note": "2p3/2 of Si in SiH3, bonded to 3 H, and to 3 W of the surface; counted from free SiH3Cl's Si bonded to 3 H and Cl; its sort is unchecked against measurements", "r²SCAN": -3.37, "RPBE": -3.46, "PBEsol": -3.21}, {"member": "SiH2Cl2", "note": "2p3/2 of Si in SiH2, bonded to 2 H, and to 4 W of the surface; counted from free SiH2Cl2's Si bonded to 2 H and 2 Cl; its sort is unchecked against measurements", "r²SCAN": -4.59, "RPBE": -4.59, "PBEsol": -4.31}, {"member": "SiHCl3", "note": "2p3/2 of Si in Cl2HSi, bonded to H and 2 Cl, and to 4 W of the surface; counted from free SiHCl3's Si bonded to H and 3 Cl; its sort is unchecked against measurements", "r²SCAN": -4.06, "RPBE": -4.08, "PBEsol": -3.85}, {"member": "SiCl4", "note": "2p3/2 of Si in ClSi, bonded to Cl, and to 4 W of the surface; counted from free SiCl4's Si bonded to 4 Cl; its sort is unchecked against measurements", "r²SCAN": -5.94, "RPBE": -5.84, "PBEsol": -5.54}], "agreement": {"margin": 0.1, "all methods": {"on_each_member's_sign": {"agree": 5, "disagree": 0}, "on_each_pair's_order": {"agree": 10, "disagree": 0}}, "RPBE against r²SCAN": {"on_each_member's_sign": {"agree": 5, "disagree": 0}, "on_each_pair's_order": {"agree": 10, "disagree": 0}, "mean_difference": -0.038, "mean_absolute_difference_as_percent_of_the_mean_size": 1.9, "mean_absolute_difference_in_changes_between_members_as_percent_of_their_mean_size": 7.9}, "PBEsol against r²SCAN": {"on_each_member's_sign": {"agree": 5, "disagree": 0}, "on_each_pair's_order": {"agree": 10, "disagree": 0}, "mean_difference": 0.232, "mean_absolute_difference_as_percent_of_the_mean_size": 5.7, "mean_absolute_difference_in_changes_between_members_as_percent_of_their_mean_size": 8.6}}}, {"quantity": "shift from the substrate's own line, of a surface atom that the species has changed, in eV", "methods_and_checks": ["Plane-wave PAW DFT in VASP 6.6.1, as the difference of total energies with and without a core hole, corrected on a surface for the hole's periodic images. Each functional takes the same structure, which r²SCAN+rVV10 in our DFT code relaxed, mostly from a learned potential's proposal. Each element's binding energies are tied to one measured line, so the functionals' agreement on their size shows little, and it's their changes between members that test them. The runs have a frozen core, and on our test molecules r²SCAN's 2p shifts of Al, Si, P and S were on average 6 to 7% larger than all-electron PySCF's, by up to 0.6 eV, and some metals' were off by as large a share or more. A small shift whose initial- and final-state parts nearly cancel can be off by a larger one. A member with unlike atoms of an element gives the sort that its note names. Unless the quantity names an element, that atom can be of another element from one member to the next, as the one that binds comes first. Outside metals each face has its own zero, its vacuum level, so a change of binding energy between faces includes that of their potentials, and spectra wouldn't show it as it stands. Members can differ in their site and coverage, and their own records have the known errors."], "members": [{"member": "SiH4", "note": "4f7/2 of surface W bonded to H and 10 W, and to Si of the species; its sort is unchecked against measurements", "r²SCAN": -0.28, "RPBE": -0.26, "PBEsol": -0.27}, {"member": "SiH3Cl", "note": "4f7/2 of surface W bonded to H and 10 W, and to Si of the species; its sort is unchecked against measurements", "r²SCAN": -0.34, "RPBE": -0.32, "PBEsol": -0.32}, {"member": "SiH2Cl2", "note": "4f7/2 of surface W bonded to H and 10 W, and to Si of the species; its sort is unchecked against measurements", "r²SCAN": -0.29, "RPBE": -0.28, "PBEsol": -0.28}, {"member": "SiHCl3", "note": "4f7/2 of surface W bonded to H and 10 W, and to Si of the species; its sort is unchecked against measurements", "r²SCAN": -0.39, "RPBE": -0.37, "PBEsol": -0.37}, {"member": "SiCl4", "note": "4f7/2 of surface W bonded to 10 W, and to Si and Cl of the species; its sort is unchecked against measurements", "r²SCAN": -0.15, "RPBE": -0.16, "PBEsol": -0.16}], "agreement": {"margin": 0.1, "all methods": {"on_each_member's_sign": {"agree": 5, "disagree": 0}, "on_each_pair's_order": {"agree": 3, "disagree": 0, "too_close_to_tell": 7}}, "RPBE against r²SCAN": {"on_each_member's_sign": {"agree": 5, "disagree": 0}, "on_each_pair's_order": {"agree": 4, "disagree": 0, "too_close_to_tell": 6}, "mean_difference": 0.012, "mean_absolute_difference_as_percent_of_the_mean_size": 5.5, "mean_absolute_difference_in_changes_between_members_as_percent_of_their_mean_size": 13.0}, "PBEsol against r²SCAN": {"on_each_member's_sign": {"agree": 5, "disagree": 0}, "on_each_pair's_order": {"agree": 4, "disagree": 0, "too_close_to_tell": 6}, "mean_difference": 0.01, "mean_absolute_difference_as_percent_of_the_mean_size": 4.8, "mean_absolute_difference_in_changes_between_members_as_percent_of_their_mean_size": 13.0}}}, {"quantity": "Cl 2p3/2 binding energy from the Fermi level, in eV", "methods_and_checks": ["Plane-wave PAW DFT in VASP 6.6.1, as the difference of total energies with and without a core hole, corrected on a surface for the hole's periodic images. Each functional takes the same structure, which r²SCAN+rVV10 in our DFT code relaxed, mostly from a learned potential's proposal. Each element's binding energies are tied to one measured line, so the functionals' agreement on their size shows little, and it's their changes between members that test them. The runs have a frozen core, and on our test molecules r²SCAN's 2p shifts of Al, Si, P and S were on average 6 to 7% larger than all-electron PySCF's, by up to 0.6 eV, and some metals' were off by as large a share or more. A small shift whose initial- and final-state parts nearly cancel can be off by a larger one. A member with unlike atoms of an element gives the sort that its note names. Unless the quantity names an element, that atom can be of another element from one member to the next, as the one that binds comes first. Outside metals each face has its own zero, its vacuum level, so a change of binding energy between faces includes that of their potentials, and spectra wouldn't show it as it stands. Members can differ in their site and coverage, and their own records have the known errors."], "members": [{"member": "SiH3Cl", "note": "2p3/2 of Cl, bonded to 3 W of the surface; its sort is unchecked against measurements", "r²SCAN": 199.61, "RPBE": 199.66, "PBEsol": 199.7}, {"member": "SiH2Cl2", "note": "2p3/2 of Cl, bonded to 3 W of the surface; its sort is unchecked against measurements", "r²SCAN": 199.65, "RPBE": 199.7, "PBEsol": 199.74}, {"member": "SiHCl3", "note": "2p3/2 of Cl, bonded to 3 W of the surface; its sort is unchecked against measurements", "r²SCAN": 199.6, "RPBE": 199.66, "PBEsol": 199.69}, {"member": "SiCl4", "note": "2p3/2 of Cl, bonded to 3 W of the surface; its sort is unchecked against measurements", "r²SCAN": 199.53, "RPBE": 199.58, "PBEsol": 199.62}], "agreement": {"margin": 0.1, "all methods": {"on_each_member's_sign": {"agree": 4, "disagree": 0}, "on_each_pair's_order": {"agree": 1, "disagree": 0, "too_close_to_tell": 5}}, "RPBE against r²SCAN": {"on_each_member's_sign": {"agree": 4, "disagree": 0}, "on_each_pair's_order": {"agree": 1, "disagree": 0, "too_close_to_tell": 5}, "mean_difference": 0.0525, "mean_absolute_difference_as_percent_of_the_mean_size": 0.0, "mean_absolute_difference_in_changes_between_members_as_percent_of_their_mean_size": null}, "PBEsol against r²SCAN": {"on_each_member's_sign": {"agree": 4, "disagree": 0}, "on_each_pair's_order": {"agree": 1, "disagree": 0, "too_close_to_tell": 5}, "mean_difference": 0.09, "mean_absolute_difference_as_percent_of_the_mean_size": 0.0, "mean_absolute_difference_in_changes_between_members_as_percent_of_their_mean_size": null}}}]}